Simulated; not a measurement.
{"property": "hyperfine couplings of a paramagnetic defect, as ESR and ENDOR would see them", "host": "polar orthorhombic HfO₂", "formula": "HfO2", "defect": "La on a site of Hf next to Si on a site of Hf", "symbol": "La_Hf–Si_Hf", "charge": 0, "spin_S": "1/2", "method": "Every coupling is calculated by DFT, and not measured, in the plane-wave PAW program VASP 6.6.1 (a patched build), with the tensors as in Szász, Hornos, Marsman and Gali (Phys. Rev. B 88, 075202). Each is under its method's name: the screened hybrid HSE06; DD-PBE0, an unscreened hybrid with a share of 1/ε∞ = 0.212 of exact exchange (with ε∞ from r²SCAN in our DFT code); the meta-GGA r²SCAN; or the GGA PBEsol. With less exact exchange a trapped carrier tends to spread further. The cell has 144 sites, on r²SCAN's lattice from our DFT code, with the Γ point alone, a cutoff of 400 eV and the PAW files Hf_sv, La_GW, O and Si_GW. The starting structure and the spin came from an earlier search over sites, shapes and spins, in r²SCAN and HSE06 in our DFT code. HSE06 relaxed it at that spin, aiming at forces under 0.05 eV/Å. Each method was then made self-consistent at that one structure and spin, from HSE06's orbitals. The contact term includes VASP's perturbative term for the core's polarisation at O, which VASP finds with a GGA's potential in every method. It leaves out the frozen core's polarisation at Hf, La and Si. No quadrupole coupling is given for La and Hf, as the field gradient there depends too much on the PAW file or on spin–orbit coupling. The calculation is scalar-relativistic, with no spin–orbit coupling, and so has no g shift and no orbital term. It has no vibrations either. Nuclear spins, moments and abundances are from EasySpin's table, after Stone (IAEA INDC(NDS)-0658 and 0650).", "lab_check": "For nuclei other than transition-metal guests' own, the method passed its check against 73 measured couplings of 45 centres: HSE06's median error in a coupling's size was 7%, with 65 within 30%. DD-PBE0's was 7%, r²SCAN's 10% and PBEsol's 19%. HSE06's median error in 16 measured quadrupole couplings' sizes was 8%, and 58 of 71 centres had the point group of their source's model. Signs weren't checked, and many of the measured values were read from abstracts or from others' tables. Another 8 measured centres have no finished calculation.", "known_error": "In tests in HSE06 on a few centres, the largest coupling of the atom with the most spin changed by up to 7% in a cell twice as large (5 centres, in SiC, AlN, Si₃N₄ and HfO₂), by up to 3% with a higher cutoff and finer grids (9 centres), and by under 1% when relaxed further (10). In the first two of those tests, weaker couplings changed by up to 11% and 6%. All of those were at the Γ point. For five more centres in smaller cells of InGaZnO₄, In₂O₃ and ZnO, three of them at a mean-value point, the higher cutoff and finer grids changed none by over 4%. In narrower gaps the spin reaches further, and the errors are larger: for Se⁺ in Si, in PBEsol, 512 sites on a mesh changed the nearest Si's coupling by about 20%, and a weaker one by over a factor of two. Each PAW file was tested on a few small radicals or free ions, against all-electron X2C in PySCF in the same functional, with the coupling's operator by our own code. Each isotope below has VASP's error in a for the worst test with s-like spin, and for the worst with pure p or d spin, whose a comes from polarisation alone, where there was such a test. Those errors are percentages of the all-electron HSE06 value, and a positive one lies on the side away from zero. With p or d spin, much of r²SCAN's and PBEsol's difference from HSE06 in a is this error in the core's treatment, so b and the atoms' spins compare the functionals more fairly. The field gradients weren't tested in that way. Quadrupole couplings of B, Zn, Ga, Ge and In may be somewhat off. Searching 61 defects again, with three times the random moves, found a lower state at 7 of their 183 stable charges (4%).", "definitions": "Couplings are for H = S·A·I, with the state's whole spin S, and include the sign of the isotope's magnetic moment. The isotropic part a is the contact term. The axial part b is half of the dipolar principal value of largest size, so an axial tensor has a + 2b along its axis and a − b across it. At g = 2, 28.0 MHz splits a line by 1 mT. Vzz is the electric field gradient's principal value of largest size, and η is |Vxx − Vyy|/|Vzz|. In the methods other than HSE06, b and Vzz are from the principal values whose axes lie nearest to HSE06's. An atom's spin is the net spin, in electrons, of all the space that is nearer to it than to any other atom, so a vacancy's is shared among its neighbours. The parts by angular momentum are those within its PAW sphere, which misses much of a diffuse orbital and can take in some of a neighbour's. Places are in Å from the defect's middle. They and the axes are in the Cartesian frame of the primitive cell below. A small v is a vacancy.", "notes": ["The search met a lower state, at this charge or another, in which the host had rearranged further or another defect had formed. That state wasn't taken as a start.", "In the search for starts this host's cell held electrons even around isovalent Zr, so a weakly held electron may be partly the host's own."], "structure_in_HSE06": {"in_words": "One La lies on a 7-fold site of Hf, with 8 O at 2.32 to 2.90 Å. One Si lies 0.54 Å from a 7-fold site of Hf, with 4 O at 1.66 to 1.70 Å. Those two atoms are 3.36 Å apart.", "atoms_as_element_x_y_z_spin": ["La 1.30 -1.04 -0.18 0.01", "Si -1.30 1.04 0.18 0.00", "O -2.02 -0.18 -0.69 0.01", "O -0.60 0.34 1.52 0.01", "O -2.32 2.20 0.87 0.00", "O 0.07 1.15 -0.81 0.30", "O 3.32 -0.18 -0.94 0.00", "O -0.06 -2.34 1.18 0.00", "O 2.05 -0.18 1.87 0.00", "O -0.26 -2.32 -1.50 0.00", "O 2.57 -2.69 -1.52 0.00", "O 2.70 -2.63 1.13 0.00", "O 0.16 2.89 1.21 0.00", "O -2.85 2.56 -1.57 0.00", "O -3.25 -0.31 1.69 0.00", "O 0.05 3.11 -1.54 0.64"]}, "spin_on_all_atoms_by_element": {"HSE06": {"Hf": -0.02, "La": 0.01, "O": 1.01, "Si": 0.0}, "DD-PBE0": {"Hf": -0.02, "La": 0.01, "O": 1.01, "Si": 0.0}, "r²SCAN": {"Hf": -0.02, "La": 0.01, "O": 1.01, "Si": 0.0}, "PBEsol": {"Hf": -0.01, "La": 0.01, "O": 1.0, "Si": 0.0}}, "isotopes": {"¹³⁹La": {"I": "7/2", "γ/2π_MHz/T": 6.061, "Q_barn": 0.2, "natural_abundance_percent": 99.91, "tests_on_radicals": {"with pure d spin": "none", "with s-like spin": {"all_electron_a_in_HSE06_MHz": 2920, "VASP's_error_percent": {"HSE06": -8, "r²SCAN": -11, "PBEsol": -17}}, "VASP's_error_in_b_in_HSE06_percent": -2}}, "²⁹Si": {"I": "1/2", "γ/2π_MHz/T": -8.465, "natural_abundance_percent": 4.6832, "tests_on_radicals": {"with s-like spin": {"all_electron_a_in_HSE06_MHz": -416, "VASP's_error_percent": {"HSE06": 1, "r²SCAN": -5, "PBEsol": 2}}, "with pure p spin": {"all_electron_a_in_HSE06_MHz": -145, "VASP's_error_percent": {"HSE06": 3, "r²SCAN": -15, "PBEsol": 8}}, "VASP's_error_in_b_in_HSE06_percent": -1}}, "¹⁷O": {"I": "5/2", "γ/2π_MHz/T": -5.774, "Q_barn": -0.0256, "natural_abundance_percent": 0.038, "tests_on_radicals": {"with s-like spin": {"all_electron_a_in_HSE06_MHz": -275, "VASP's_error_percent": {"HSE06": 3, "r²SCAN": 15, "PBEsol": 6}}, "with pure p spin": {"all_electron_a_in_HSE06_MHz": -58.8, "VASP's_error_percent": {"HSE06": 5, "r²SCAN": 69, "PBEsol": 19}}, "VASP's_error_in_b_in_HSE06_percent": 2}}, "¹⁷⁷Hf": {"I": "7/2", "γ/2π_MHz/T": 1.728, "Q_barn": 3.37, "natural_abundance_percent": 18.6, "tests_on_radicals": {"with pure d spin": "none", "with s-like spin": {"all_electron_a_in_HSE06_MHz": 511, "VASP's_error_percent": {"HSE06": 10, "r²SCAN": 10, "PBEsol": 12}}, "VASP's_error_in_b_in_HSE06_percent": -7}}}, "about_the_shells": "No symmetry was imposed on the runs. The approximate point group has those of the crystal's operations that keep the nearby atoms within 0.07 Å (0.2 Å in a flexible network, if its bonds match), and the main spins and their couplings within 15%, in HSE06 or on a mesh if one was run. Spins and tensors are averaged over it, since the supercell and its k-point often have less symmetry than the defect. Where they split like nuclei by more than that, the group found is too low. A shell is the nuclei of one element that lie about as far from the defect's middle and whose principal values match within about 5% of the largest, by symmetry or by chance. Its values are their mean, and its place, neighbours and axis are those of one of them. Only the defect's own atoms, those with the most spin and the most strongly coupled are given, and none that lies nearly as close to the defect's image in the next cell. The values are for one frozen structure, whose spin can be gathered on fewer atoms than ESR finds. A real centre that hops or tunnels between like distortions shows their average, and one on another of the host's sites may differ.", "approximate_point_group": "C1", "shells": [{"nucleus": "¹³⁹La", "count": 1, "role": "the defect's own", "place_Å": "1.30 -1.04 -0.18", "from_the_nearest_atom_with_the_most_spin_Å": 4.54, "neighbours": "8 O at 2.32 to 2.90 Å", "spin_on_each_atom": {"HSE06": 0.006, "DD-PBE0": 0.007, "r²SCAN": 0.007, "PBEsol": 0.009}, "spin_in_its_sphere_in_HSE06": {"s": 0.001, "p": 0.003, "d": 0.001, "f": 0.001}, "isotropic_a_MHz": {"HSE06": 29.2, "DD-PBE0": 30.0, "r²SCAN": 37.1, "PBEsol": 30.9}, "axial_b_MHz": {"HSE06": 9.18, "DD-PBE0": 9.48, "r²SCAN": 10.2, "PBEsol": 11.4}, "principal_values_in_HSE06_MHz": [47.6, 20.2, 20.0], "axis_of_b_in_HSE06": "-0.57 0.79 -0.21"}, {"nucleus": "²⁹Si", "count": 1, "role": "the defect's own", "place_Å": "-1.30 1.04 0.18", "from_the_nearest_atom_with_the_most_spin_Å": 3.01, "neighbours": "4 O at 1.66 to 1.70 Å", "spin_on_each_atom": {"HSE06": -0.003, "DD-PBE0": -0.002, "r²SCAN": -0.003, "PBEsol": -0.001}, "spin_in_its_sphere_in_HSE06": {"s": -0.001, "p": -0.003, "d": 0.001}, "isotropic_a_MHz": {"HSE06": 12.1, "DD-PBE0": 11.8, "r²SCAN": 13.3, "PBEsol": 11.4}, "axial_b_MHz": {"HSE06": -0.41, "DD-PBE0": -0.42, "r²SCAN": -0.36, "PBEsol": -0.45}, "principal_values_in_HSE06_MHz": [12.8, 12.2, 11.3], "axis_of_b_in_HSE06": "0.82 -0.16 -0.55"}, {"nucleus": "¹⁷O", "count": 1, "role": "the one with the most spin in HSE06", "place_Å": "0.05 3.11 -1.54", "neighbours": "1 O at 2.09 Å and 3 Hf at 2.14 to 2.23 Å", "spin_on_each_atom": {"HSE06": 0.635, "DD-PBE0": 0.622, "r²SCAN": 0.588, "PBEsol": 0.519}, "spin_in_its_sphere_in_HSE06": {"s": 0.013, "p": 0.536}, "isotropic_a_MHz": {"HSE06": -73.6, "DD-PBE0": -68.9, "r²SCAN": -104, "PBEsol": -47.7}, "core's_part_of_a_in_HSE06_MHz": 86.6, "axial_b_MHz": {"HSE06": -101, "DD-PBE0": -99.3, "r²SCAN": -94.5, "PBEsol": -81.1}, "principal_values_in_HSE06_MHz": [-276, 28.0, 27.3], "axis_of_b_in_HSE06": "0.19 0.89 -0.42", "quadrupole_coupling_eQVzz/h_MHz": {"HSE06": -10.3, "DD-PBE0": -10.1, "r²SCAN": -9.38, "PBEsol": -7.89}, "η_in_HSE06": 0.22}, {"nucleus": "¹⁷O", "count": 1, "place_Å": "0.07 1.15 -0.81", "from_the_nearest_atom_with_the_most_spin_Å": 2.09, "neighbours": "1 Si at 1.70 Å, 1 Hf at 2.23 Å and 1 La at 2.59 Å", "spin_on_each_atom": {"HSE06": 0.302, "DD-PBE0": 0.306, "r²SCAN": 0.309, "PBEsol": 0.312}, "spin_in_its_sphere_in_HSE06": {"s": 0.012, "p": 0.262}, "isotropic_a_MHz": {"HSE06": -83.1, "DD-PBE0": -79.5, "r²SCAN": -91.2, "PBEsol": -60.1}, "core's_part_of_a_in_HSE06_MHz": 42.9, "axial_b_MHz": {"HSE06": -50.9, "DD-PBE0": -51.4, "r²SCAN": -51.8, "PBEsol": -50.0}, "principal_values_in_HSE06_MHz": [-185, -32.3, -32.1], "axis_of_b_in_HSE06": "-0.03 0.96 -0.28", "quadrupole_coupling_eQVzz/h_MHz": {"HSE06": 6.29, "DD-PBE0": 6.29, "r²SCAN": 6.12, "PBEsol": 5.97}, "η_in_HSE06": 0.04}, {"nucleus": "¹⁷O", "count": 1, "place_Å": "0.62 5.50 -0.83", "from_the_nearest_atom_with_the_most_spin_Å": 2.56, "neighbours": "3 Hf at 2.06 to 2.12 Å", "spin_on_each_atom": {"HSE06": 0.045, "DD-PBE0": 0.048, "r²SCAN": 0.061, "PBEsol": 0.079}, "spin_in_its_sphere_in_HSE06": {"s": 0.001, "p": 0.041}, "isotropic_a_MHz": {"HSE06": -8.47, "DD-PBE0": -8.08, "r²SCAN": -11.5, "PBEsol": -6.39}, "core's_part_of_a_in_HSE06_MHz": 6.7, "axial_b_MHz": {"HSE06": -8.13, "DD-PBE0": -8.51, "r²SCAN": -10.5, "PBEsol": -12.6}, "principal_values_in_HSE06_MHz": [-24.7, -0.44, -0.25], "axis_of_b_in_HSE06": "0.32 0.79 0.52", "quadrupole_coupling_eQVzz/h_MHz": {"HSE06": 1.69, "DD-PBE0": 1.62, "r²SCAN": 1.39, "PBEsol": 1.13}, "η_in_HSE06": 0.5}, {"nucleus": "¹⁷⁷Hf", "count": 1, "place_Å": "1.06 1.54 -2.76", "from_the_nearest_atom_with_the_most_spin_Å": 2.23, "neighbours": "7 O at 2.05 to 2.23 Å", "spin_on_each_atom": {"HSE06": -0.011, "DD-PBE0": -0.011, "r²SCAN": -0.01, "PBEsol": -0.008}, "spin_in_its_sphere_in_HSE06": {"p": -0.001, "d": -0.01}, "isotropic_a_MHz": {"HSE06": -17.6, "DD-PBE0": -16.9, "r²SCAN": -16.1, "PBEsol": -13.5}, "axial_b_MHz": {"HSE06": -0.61, "DD-PBE0": -0.59, "r²SCAN": -0.59, "PBEsol": -0.48}, "principal_values_in_HSE06_MHz": [-18.9, -17.4, -16.6], "axis_of_b_in_HSE06": "-0.64 0.22 0.73"}, {"nucleus": "¹⁷⁷Hf", "count": 1, "place_Å": "1.50 3.78 -0.11", "from_the_nearest_atom_with_the_most_spin_Å": 2.14, "neighbours": "7 O at 2.06 to 2.20 Å", "spin_on_each_atom": {"HSE06": -0.009, "DD-PBE0": -0.008, "r²SCAN": -0.009, "PBEsol": -0.007}, "spin_in_its_sphere_in_HSE06": {"p": -0.001, "d": -0.008}, "isotropic_a_MHz": {"HSE06": -14.0, "DD-PBE0": -13.5, "r²SCAN": -14.2, "PBEsol": -11.9}, "axial_b_MHz": {"HSE06": -0.55, "DD-PBE0": -0.53, "r²SCAN": -0.52, "PBEsol": -0.41}, "principal_values_in_HSE06_MHz": [-15.1, -13.8, -13.2], "axis_of_b_in_HSE06": "0.73 0.29 0.61"}, {"nucleus": "¹⁷⁷Hf", "count": 1, "place_Å": "-1.61 3.79 -2.73", "from_the_nearest_atom_with_the_most_spin_Å": 2.16, "neighbours": "7 O at 2.05 to 2.31 Å", "spin_on_each_atom": {"HSE06": 0.002, "DD-PBE0": 0.003, "r²SCAN": 0.002, "PBEsol": 0.005}, "spin_in_its_sphere_in_HSE06": {"p": 0.001}, "isotropic_a_MHz": {"HSE06": -4.18, "DD-PBE0": -3.89, "r²SCAN": -5.27, "PBEsol": -3.79}, "axial_b_MHz": {"HSE06": 2.11, "DD-PBE0": 2.13, "r²SCAN": 2.11, "PBEsol": 2.18}, "principal_values_in_HSE06_MHz": [-6.71, -5.88, 0.04], "axis_of_b_in_HSE06": "0.85 0.26 0.46"}], "agreement_between_methods": {"about": "Each is against HSE06. The overlap is 1 − Σ|s − s′|/Σ(|s| + |s′|) over all atoms, and is 1 where their spins are the same. The counts and the mean are over the shells above that have a principal value of 5 MHz or more in HSE06, and the mean is of the changes' sizes, in the principal value whose axis lies nearest to that of HSE06's largest. DD-PBE0 has nearly HSE06's share of exact exchange in this host, so their agreement is little test.", "DD-PBE0": {"overlap_of_the_atoms'_spins": 0.99, "shells_with_the_same_sign_of_a": "8 of 8", "same_strongest_shell": true, "mean_change_in_the_largest_principal_value_percent": 3}, "r²SCAN": {"overlap_of_the_atoms'_spins": 0.95, "shells_with_the_same_sign_of_a": "8 of 8", "same_strongest_shell": true, "mean_change_in_the_largest_principal_value_percent": 12}, "PBEsol": {"overlap_of_the_atoms'_spins": 0.89, "shells_with_the_same_sign_of_a": "8 of 8", "same_strongest_shell": true, "mean_change_in_the_largest_principal_value_percent": 16}}, "host_crystal": {"space_group": "Pca2_1", "primitive_cell_Å": ["0.0000 5.0301 0.0000", "0.0000 0.0000 5.0588", "5.2461 0.0000 0.0000"], "supercell_matrix": [[-2, 1, -1], [1, -2, -1], [-1, -2, 1]], "nearest_image_Å": 12.4}, "run_times": ["a rough start in PBEsol or PBEsol+U, an HSE06 relaxation, and the couplings in HSE06 and then in the three other methods, in VASP (144 atoms): 9,781 s on 16 vCPUs (AMD EPYC)."]}